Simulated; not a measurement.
{"series": "The Ni–Sc system: Hall coefficients", "what_changes": "the structure, and the share of Sc where the formulas differ", "about": "These values are gathered from the members' own records, and the series may have further members that aren't given here. A pair of members is compared in the methods that have both. The methods disagree on it if two put it in opposite orders, each by more than any stated margin, and it's otherwise too close to tell if one is within that margin. Signs are counted likewise. A percentage is null where the mean size is within the margin. Agreement between methods doesn't show that they're right.", "quantities": [{"quantity": "the mean weak-field Hall coefficient at 295 K, for equal mean free paths, in 1e-10 m³/C", "methods_and_checks": ["Plane-wave PAW DFT, on perfect crystals at zero pressure, some of which may really be disordered, or stable only at another pressure or temperature. The main method is r²SCAN. Every method takes the main one's 0 K lattice. The transport is semiclassical, and the scattering isn't calculated: all states are assumed to have equal paths. The mean is a third of the Hall tensor's trace, and is negative for electrons. Our Hall coefficients missed their lab check, which was fixed beforehand for equal paths. In 15 nonmagnetic compounds at room temperature, two of them silicides and none an aluminide, the main method's differed from the measured ones by a median 59%, with one sign wrong, and 5 of 14 elements' signs were wrong too. For equal times the compounds' differed by 57%, with no sign wrong. With the phonons' own scattering they differed by 39%, with no sign wrong, in the 14 that gave a value. Most of the measurements are of films or were read off figures, and three doubtful ones were left out. Other studies of three of our worst misses, which we looked for only afterwards, differ from those used by up to tenfold and lie nearer to ours, so these figures may overstate our errors up to twofold."], "members": [{"member": "ScNi2 (Fd-3m)", "note": "In HSE06 the program warned of a possible lower state, with a gap or unpaired spins, though true metals can get that warning too. None was searched for. In r²SCAN its bands' parts of the mean Hall coefficient for equal paths nearly cancel, so unequal scattering could change even its sign.", "r²SCAN": 0.563, "PBEsol": 0.64, "LAK": 0.824, "HSE06": -1.99}, {"member": "ScNi (Pm-3m)", "note": "In HSE06 the program warned of a possible lower state, with a gap or unpaired spins, though true metals can get that warning too. None was searched for.", "r²SCAN": -0.415, "PBEsol": -0.5, "LAK": -0.312, "HSE06": -0.401}, {"member": "Sc2Ni (Fd-3m)", "note": "In HSE06 the program warned of a possible lower state, with a gap or unpaired spins, though true metals can get that warning too. None was searched for. In r²SCAN its bands' parts of the mean Hall coefficient for equal paths nearly cancel, so unequal scattering could change even its sign. In HSE06 the Hall tensor's terms change sharply with energy, which our row of energies may not resolve, so at 295 K it may be 10% off or more.", "r²SCAN": 0.742, "PBEsol": 5.17, "LAK": 1.37, "HSE06": 2.05}], "agreement": {"margin": 0.05, "all methods": {"on_each_member's_sign": {"agree": 2, "disagree": 1}, "on_each_pair's_order": {"agree": 2, "disagree": 1}}, "PBEsol against r²SCAN": {"on_each_member's_sign": {"agree": 3, "disagree": 0}, "on_each_pair's_order": {"agree": 3, "disagree": 0}, "mean_difference": 1.47, "mean_absolute_difference_as_percent_of_the_mean_size": 266.9, "mean_absolute_difference_in_changes_between_members_as_percent_of_their_mean_size": 390.1}, "LAK against r²SCAN": {"on_each_member's_sign": {"agree": 3, "disagree": 0}, "on_each_pair's_order": {"agree": 3, "disagree": 0}, "mean_difference": 0.331, "mean_absolute_difference_as_percent_of_the_mean_size": 57.7, "mean_absolute_difference_in_changes_between_members_as_percent_of_their_mean_size": 45.4}, "HSE06 against r²SCAN": {"on_each_member's_sign": {"agree": 2, "disagree": 1}, "on_each_pair's_order": {"agree": 2, "disagree": 1}, "mean_difference": -0.41, "mean_absolute_difference_as_percent_of_the_mean_size": 225.3, "mean_absolute_difference_in_changes_between_members_as_percent_of_their_mean_size": 333.7}}}, {"quantity": "the mean weak-field Hall coefficient at 295 K, for equal relaxation times, in 1e-10 m³/C", "methods_and_checks": ["Plane-wave PAW DFT, on perfect crystals at zero pressure, some of which may really be disordered, or stable only at another pressure or temperature. The main method is r²SCAN. Every method takes the main one's 0 K lattice. The transport is semiclassical, and the scattering isn't calculated: all states are assumed to have equal times. The mean is a third of the Hall tensor's trace, and is negative for electrons. Our Hall coefficients missed their lab check, which was fixed beforehand for equal paths. In 15 nonmagnetic compounds at room temperature, two of them silicides and none an aluminide, the main method's differed from the measured ones by a median 59%, with one sign wrong, and 5 of 14 elements' signs were wrong too. For equal times the compounds' differed by 57%, with no sign wrong. With the phonons' own scattering they differed by 39%, with no sign wrong, in the 14 that gave a value. Most of the measurements are of films or were read off figures, and three doubtful ones were left out. Other studies of three of our worst misses, which we looked for only afterwards, differ from those used by up to tenfold and lie nearer to ours, so these figures may overstate our errors up to twofold."], "members": [{"member": "ScNi2 (Fd-3m)", "note": "In HSE06 the program warned of a possible lower state, with a gap or unpaired spins, though true metals can get that warning too. None was searched for. In r²SCAN its bands' parts of the mean Hall coefficient for equal paths nearly cancel, so unequal scattering could change even its sign.", "r²SCAN": 3.36, "PBEsol": 3.7, "LAK": 3.19, "HSE06": 1.95}, {"member": "ScNi (Pm-3m)", "note": "In HSE06 the program warned of a possible lower state, with a gap or unpaired spins, though true metals can get that warning too. None was searched for.", "r²SCAN": -0.334, "PBEsol": -0.461, "LAK": -0.203, "HSE06": -0.329}, {"member": "Sc2Ni (Fd-3m)", "note": "In HSE06 the program warned of a possible lower state, with a gap or unpaired spins, though true metals can get that warning too. None was searched for. In r²SCAN its bands' parts of the mean Hall coefficient for equal paths nearly cancel, so unequal scattering could change even its sign. In HSE06 the Hall tensor's terms change sharply with energy, which our row of energies may not resolve, so at 295 K it may be 10% off or more.", "r²SCAN": 11.8, "PBEsol": 25.3, "LAK": 9.13, "HSE06": 7.76}], "agreement": {"margin": 0.05, "all methods": {"on_each_member's_sign": {"agree": 3, "disagree": 0}, "on_each_pair's_order": {"agree": 3, "disagree": 0}}, "PBEsol against r²SCAN": {"on_each_member's_sign": {"agree": 3, "disagree": 0}, "on_each_pair's_order": {"agree": 3, "disagree": 0}, "mean_difference": 4.57, "mean_absolute_difference_as_percent_of_the_mean_size": 90.1, "mean_absolute_difference_in_changes_between_members_as_percent_of_their_mean_size": 112.3}, "LAK against r²SCAN": {"on_each_member's_sign": {"agree": 3, "disagree": 0}, "on_each_pair's_order": {"agree": 3, "disagree": 0}, "mean_difference": -0.903, "mean_absolute_difference_as_percent_of_the_mean_size": 19.2, "mean_absolute_difference_in_changes_between_members_as_percent_of_their_mean_size": 23.1}, "HSE06 against r²SCAN": {"on_each_member's_sign": {"agree": 3, "disagree": 0}, "on_each_pair's_order": {"agree": 3, "disagree": 0}, "mean_difference": -1.82, "mean_absolute_difference_as_percent_of_the_mean_size": 35.2, "mean_absolute_difference_in_changes_between_members_as_percent_of_their_mean_size": 33.3}}}, {"quantity": "the mean weak-field Hall coefficient at 295 K, for the phonons' own scattering, in 1e-10 m³/C", "methods_and_checks": ["Plane-wave PAW DFT, on perfect crystals at zero pressure, some of which may really be disordered, or stable only at another pressure or temperature. The main method is r²SCAN. The linearised Boltzmann equation was solved at 295 K, at each functional's own 0 K lattice and without spin–orbit coupling, with harmonic phonons and their couplings from density-functional perturbation theory. It leaves out thermal expansion, anharmonicity, defects and all other scattering. The mean is a third of the Hall tensor's trace, and is negative for electrons. Our Hall coefficients missed their lab check, which was fixed beforehand for equal paths. In 15 nonmagnetic compounds at room temperature, two of them silicides and none an aluminide, the main method's differed from the measured ones by a median 59%, with one sign wrong, and 5 of 14 elements' signs were wrong too. For equal times the compounds' differed by 57%, with no sign wrong. With the phonons' own scattering they differed by 39%, with no sign wrong, in the 14 that gave a value. Most of the measurements are of films or were read off figures, and three doubtful ones were left out. Other studies of three of our worst misses, which we looked for only afterwards, differ from those used by up to tenfold and lie nearer to ours, so these figures may overstate our errors up to twofold."], "members": [{"member": "ScNi2 (Fd-3m)", "note": "In HSE06 the program warned of a possible lower state, with a gap or unpaired spins, though true metals can get that warning too. None was searched for.", "r²SCAN": 2.59}, {"member": "ScNi (Pm-3m)", "note": "In HSE06 the program warned of a possible lower state, with a gap or unpaired spins, though true metals can get that warning too. None was searched for.", "r²SCAN": -0.199, "PBEsol": -0.348, "RPBE": -0.307}]}, {"quantity": "the transverse magnetoresistance at 295 K, in 10 T and for a path of 10 nm, in %", "methods_and_checks": ["Plane-wave PAW DFT, on perfect crystals at zero pressure, some of which may really be disordered, or stable only at another pressure or temperature. The main method is r²SCAN. Every method takes the main one's 0 K lattice. The transport is semiclassical, and the scattering isn't calculated: all states are assumed to have equal paths. It's a mean over three axes at right angles, and has no lab check."], "members": [{"member": "ScNi2 (Fd-3m)", "note": "In HSE06 the program warned of a possible lower state, with a gap or unpaired spins, though true metals can get that warning too. None was searched for.", "r²SCAN": 1.6, "PBEsol": 1.6, "LAK": 1.3, "HSE06": 2.2}, {"member": "ScNi (Pm-3m)", "note": "In HSE06 the program warned of a possible lower state, with a gap or unpaired spins, though true metals can get that warning too. None was searched for.", "r²SCAN": 0.44, "PBEsol": 0.46, "LAK": 0.43, "HSE06": 0.39}, {"member": "Sc2Ni (Fd-3m)", "note": "In HSE06 the program warned of a possible lower state, with a gap or unpaired spins, though true metals can get that warning too. None was searched for.", "r²SCAN": 2.2, "PBEsol": 2.7, "LAK": 1.9, "HSE06": 1.9}], "agreement": {"margin": 0.01, "all methods": {"on_each_member's_sign": {"agree": 3, "disagree": 0}, "on_each_pair's_order": {"agree": 2, "disagree": 1}}, "PBEsol against r²SCAN": {"on_each_member's_sign": {"agree": 3, "disagree": 0}, "on_each_pair's_order": {"agree": 3, "disagree": 0}, "mean_difference": 0.173, "mean_absolute_difference_as_percent_of_the_mean_size": 12.3, "mean_absolute_difference_in_changes_between_members_as_percent_of_their_mean_size": 28.4}, "LAK against r²SCAN": {"on_each_member's_sign": {"agree": 3, "disagree": 0}, "on_each_pair's_order": {"agree": 3, "disagree": 0}, "mean_difference": -0.203, "mean_absolute_difference_as_percent_of_the_mean_size": 14.4, "mean_absolute_difference_in_changes_between_members_as_percent_of_their_mean_size": 16.5}, "HSE06 against r²SCAN": {"on_each_member's_sign": {"agree": 3, "disagree": 0}, "on_each_pair's_order": {"agree": 2, "disagree": 1}, "mean_difference": 0.0833, "mean_absolute_difference_as_percent_of_the_mean_size": 22.4, "mean_absolute_difference_in_changes_between_members_as_percent_of_their_mean_size": 51.1}}}]}